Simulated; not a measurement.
{"series": "on hydroxylated monoclinic HfO₂(-111), with 2.3 terminal OH and 2.3 bridging OH per nm²: HfCp(NMe₂)₃ loses one NMe₂ after another, the first as it arrives from the gas", "what_changes": "the number of ligands already lost", "about": "These values are gathered from the members' own records, and the series may have further members that aren't given here. A pair of members is compared in the methods that have both. The methods disagree on it if two put it in opposite orders, each by more than any stated margin, and it's otherwise too close to tell if one is within that margin. Signs are counted likewise. A percentage is null where the mean size is within the margin. Agreement between methods doesn't show that they're right.", "quantities": [{"quantity": "the barrier from the lowest earlier minimum on the surface to the saddle, in eV", "methods_and_checks": ["Plane-wave PAW DFT on slabs in the DFT code, with no zero-point terms. A learned potential proposed the structures, r²SCAN+rVV10 converged them, and any other method is a single point on those. This sort of step missed our check against measurements. Against 4 measured apparent activation energies, of silanes with silica's OH and of water with Al–CH₃, with zero-point terms added, r²SCAN+rVV10 was off by 0.27 eV on average (31% of their mean size), and too low in 2. On the same structures the error was 0.26 eV (30%) in HSE06-D3(BJ), 0.28 eV (33%) in rev-vdW-DF2, 0.48 eV (56%) in RPBE. Of 5 differences over 0.3 eV between those cases, r²SCAN+rVV10 had the right sign in 3, and was off by 0.45 eV (55%) on average. One reference was measured in supercritical CO₂, and one is our slope through two measured rates. No barrier of a metal precursor, or on a nitride, was checked. As a rough test of energies, one molecule's ligand exchanges in r²SCAN+rVV10 released this share of a whole cycle's measured heat, which includes the film's condensation: 72% for Al₂O₃. RPBE has no dispersion term, so can put a state that dispersion binds, as it does a large adsorbed molecule, far too high. The methods' agreement is therefore also counted without it."], "members": [{"member": "0", "note": "Its own record lists a doubt. It counts from the gas bound at another site. Its path starts with a bond already parted, so its barrier may be only a later part's.", "r²SCAN+rVV10": 0.19, "HSE06-D3(BJ)": 0.18, "rev-vdW-DF2": 0.37, "RPBE": 1.28, "ωB97M-V": 0.2}, {"member": "1", "note": "Its own record lists a doubt.", "r²SCAN+rVV10": 0.9, "HSE06-D3(BJ)": 0.93, "rev-vdW-DF2": 0.79, "RPBE": 0.36, "ωB97M-V": 1.08}, {"member": "2", "r²SCAN+rVV10": 1.35, "HSE06-D3(BJ)": 1.43, "rev-vdW-DF2": 1.31, "RPBE": 1.42, "ωB97M-V": 1.52}], "agreement": {"margin": 0.03, "all methods but RPBE": {"on_each_member's_sign": {"agree": 3, "disagree": 0}, "on_each_pair's_order": {"agree": 3, "disagree": 0}}, "all methods": {"on_each_member's_sign": {"agree": 3, "disagree": 0}, "on_each_pair's_order": {"agree": 2, "disagree": 1}}, "HSE06-D3(BJ) against r²SCAN+rVV10": {"on_each_member's_sign": {"agree": 3, "disagree": 0}, "on_each_pair's_order": {"agree": 3, "disagree": 0}, "mean_difference": 0.0333, "mean_absolute_difference_as_percent_of_the_mean_size": 4.9, "mean_absolute_difference_in_changes_between_members_as_percent_of_their_mean_size": 7.8}, "rev-vdW-DF2 against r²SCAN+rVV10": {"on_each_member's_sign": {"agree": 3, "disagree": 0}, "on_each_pair's_order": {"agree": 3, "disagree": 0}, "mean_difference": 0.01, "mean_absolute_difference_as_percent_of_the_mean_size": 13.5, "mean_absolute_difference_in_changes_between_members_as_percent_of_their_mean_size": 25.0}, "ωB97M-V against r²SCAN+rVV10": {"on_each_member's_sign": {"agree": 3, "disagree": 0}, "on_each_pair's_order": {"agree": 3, "disagree": 0}, "mean_difference": 0.12, "mean_absolute_difference_as_percent_of_the_mean_size": 14.8, "mean_absolute_difference_in_changes_between_members_as_percent_of_their_mean_size": 14.7}, "RPBE against r²SCAN+rVV10": {"on_each_member's_sign": {"agree": 3, "disagree": 0}, "on_each_pair's_order": {"agree": 2, "disagree": 1}, "mean_difference": 0.207, "mean_absolute_difference_as_percent_of_the_mean_size": 69.7, "mean_absolute_difference_in_changes_between_members_as_percent_of_their_mean_size": 140.5}}}, {"quantity": "the largest rise on the whole way from the reactants to the products, any desorption included, in eV", "methods_and_checks": ["Plane-wave PAW DFT on slabs in the DFT code, with no zero-point terms. A learned potential proposed the structures, r²SCAN+rVV10 converged them, and any other method is a single point on those. This sort of step missed our check against measurements. Against 4 measured apparent activation energies, of silanes with silica's OH and of water with Al–CH₃, with zero-point terms added, r²SCAN+rVV10 was off by 0.27 eV on average (31% of their mean size), and too low in 2. On the same structures the error was 0.26 eV (30%) in HSE06-D3(BJ), 0.28 eV (33%) in rev-vdW-DF2, 0.48 eV (56%) in RPBE. Of 5 differences over 0.3 eV between those cases, r²SCAN+rVV10 had the right sign in 3, and was off by 0.45 eV (55%) on average. One reference was measured in supercritical CO₂, and one is our slope through two measured rates. No barrier of a metal precursor, or on a nitride, was checked. As a rough test of energies, one molecule's ligand exchanges in r²SCAN+rVV10 released this share of a whole cycle's measured heat, which includes the film's condensation: 72% for Al₂O₃. RPBE has no dispersion term, so can put a state that dispersion binds, as it does a large adsorbed molecule, far too high. The methods' agreement is therefore also counted without it."], "members": [{"member": "0", "note": "Its own record lists a doubt. It counts from the gas bound at another site. Its path starts with a bond already parted, so its barrier may be only a later part's.", "r²SCAN+rVV10": 0.19, "HSE06-D3(BJ)": 0.18, "rev-vdW-DF2": 0.37, "RPBE": 2.47, "ωB97M-V": 0.2}, {"member": "1", "note": "Its own record lists a doubt.", "r²SCAN+rVV10": 0.96, "HSE06-D3(BJ)": 0.98, "rev-vdW-DF2": 0.79, "RPBE": 0.36, "ωB97M-V": 1.08}, {"member": "2", "r²SCAN+rVV10": 1.47, "HSE06-D3(BJ)": 1.5, "rev-vdW-DF2": 1.31, "RPBE": 1.42, "ωB97M-V": 1.62}], "agreement": {"margin": 0.03, "all methods but RPBE": {"on_each_member's_sign": {"agree": 3, "disagree": 0}, "on_each_pair's_order": {"agree": 3, "disagree": 0}}, "all methods": {"on_each_member's_sign": {"agree": 3, "disagree": 0}, "on_each_pair's_order": {"agree": 1, "disagree": 2}}, "HSE06-D3(BJ) against r²SCAN+rVV10": {"on_each_member's_sign": {"agree": 3, "disagree": 0}, "on_each_pair's_order": {"agree": 3, "disagree": 0}, "mean_difference": 0.0133, "mean_absolute_difference_as_percent_of_the_mean_size": 2.3, "mean_absolute_difference_in_changes_between_members_as_percent_of_their_mean_size": 3.1}, "rev-vdW-DF2 against r²SCAN+rVV10": {"on_each_member's_sign": {"agree": 3, "disagree": 0}, "on_each_pair's_order": {"agree": 3, "disagree": 0}, "mean_difference": -0.05, "mean_absolute_difference_as_percent_of_the_mean_size": 19.5, "mean_absolute_difference_in_changes_between_members_as_percent_of_their_mean_size": 27.3}, "ωB97M-V against r²SCAN+rVV10": {"on_each_member's_sign": {"agree": 3, "disagree": 0}, "on_each_pair's_order": {"agree": 3, "disagree": 0}, "mean_difference": 0.0933, "mean_absolute_difference_as_percent_of_the_mean_size": 10.7, "mean_absolute_difference_in_changes_between_members_as_percent_of_their_mean_size": 10.9}, "RPBE against r²SCAN+rVV10": {"on_each_member's_sign": {"agree": 3, "disagree": 0}, "on_each_pair's_order": {"agree": 1, "disagree": 2}, "mean_difference": 0.543, "mean_absolute_difference_as_percent_of_the_mean_size": 111.8, "mean_absolute_difference_in_changes_between_members_as_percent_of_their_mean_size": 225.0}}}, {"quantity": "the reaction energy, in eV", "methods_and_checks": ["Plane-wave PAW DFT on slabs in the DFT code, with no zero-point terms. A learned potential proposed the structures, r²SCAN+rVV10 converged them, and any other method is a single point on those. This sort of step missed our check against measurements. Against 4 measured apparent activation energies, of silanes with silica's OH and of water with Al–CH₃, with zero-point terms added, r²SCAN+rVV10 was off by 0.27 eV on average (31% of their mean size), and too low in 2. On the same structures the error was 0.26 eV (30%) in HSE06-D3(BJ), 0.28 eV (33%) in rev-vdW-DF2, 0.48 eV (56%) in RPBE. Of 5 differences over 0.3 eV between those cases, r²SCAN+rVV10 had the right sign in 3, and was off by 0.45 eV (55%) on average. One reference was measured in supercritical CO₂, and one is our slope through two measured rates. No barrier of a metal precursor, or on a nitride, was checked. As a rough test of energies, one molecule's ligand exchanges in r²SCAN+rVV10 released this share of a whole cycle's measured heat, which includes the film's condensation: 72% for Al₂O₃. RPBE has no dispersion term, so can put a state that dispersion binds, as it does a large adsorbed molecule, far too high. The methods' agreement is therefore also counted without it."], "members": [{"member": "0", "note": "Its own record lists a doubt. Its path starts with a bond already parted, so its barrier may be only a later part's.", "r²SCAN+rVV10": -3.12, "HSE06-D3(BJ)": -3.31, "rev-vdW-DF2": -2.57, "RPBE": -0.43, "ωB97M-V": -3.35}, {"member": "1", "note": "Its own record lists a doubt.", "r²SCAN+rVV10": 0.96, "HSE06-D3(BJ)": 0.98, "rev-vdW-DF2": 0.77, "RPBE": -0.44, "ωB97M-V": 1.0}, {"member": "2", "r²SCAN+rVV10": 1.47, "HSE06-D3(BJ)": 1.5, "rev-vdW-DF2": 1.24, "RPBE": -0.09, "ωB97M-V": 1.62}], "agreement": {"margin": 0.03, "all methods but RPBE": {"on_each_member's_sign": {"agree": 3, "disagree": 0}, "on_each_pair's_order": {"agree": 3, "disagree": 0}}, "all methods": {"on_each_member's_sign": {"agree": 1, "disagree": 2}, "on_each_pair's_order": {"agree": 2, "disagree": 0, "too_close_to_tell": 1}}, "HSE06-D3(BJ) against r²SCAN+rVV10": {"on_each_member's_sign": {"agree": 3, "disagree": 0}, "on_each_pair's_order": {"agree": 3, "disagree": 0}, "mean_difference": -0.0467, "mean_absolute_difference_as_percent_of_the_mean_size": 4.3, "mean_absolute_difference_in_changes_between_members_as_percent_of_their_mean_size": 4.8}, "rev-vdW-DF2 against r²SCAN+rVV10": {"on_each_member's_sign": {"agree": 3, "disagree": 0}, "on_each_pair's_order": {"agree": 3, "disagree": 0}, "mean_difference": 0.0433, "mean_absolute_difference_as_percent_of_the_mean_size": 17.5, "mean_absolute_difference_in_changes_between_members_as_percent_of_their_mean_size": 17.0}, "ωB97M-V against r²SCAN+rVV10": {"on_each_member's_sign": {"agree": 3, "disagree": 0}, "on_each_pair's_order": {"agree": 3, "disagree": 0}, "mean_difference": -0.0133, "mean_absolute_difference_as_percent_of_the_mean_size": 7.6, "mean_absolute_difference_in_changes_between_members_as_percent_of_their_mean_size": 8.3}, "RPBE against r²SCAN+rVV10": {"on_each_member's_sign": {"agree": 1, "disagree": 2}, "on_each_pair's_order": {"agree": 2, "disagree": 0, "too_close_to_tell": 1}, "mean_difference": -0.09, "mean_absolute_difference_as_percent_of_the_mean_size": 101.8, "mean_absolute_difference_in_changes_between_members_as_percent_of_their_mean_size": 92.6}}}]}